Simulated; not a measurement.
{"material": "amorphous Ti₅₃Hf₃₈Nb₉ oxide", "family": "optical oxide films and glasses", "design": {"base": "Ti", "second": "Nb", "second_percent": 9, "third": "Hf", "third_percent": 38, "fourth": null, "fourth_percent": 0}, "nominal_atomic_percent": {"Hf": 12.48, "Nb": 2.96, "O": 67.16, "Ti": 17.41}, "method": "One cell of this glass, which learned potentials quenched from the melt and DFT then relaxed. One cell's values scatter about the glass's. Springs kept the hot anions from pairing. So fast a quench leaves more disorder than a real glass has, and the composition may really crystallise or unmix. VASP then calculated the cells in r²SCAN+rVV10 at one k-point, without spin. A cell counts as relaxed if no force is over 0.15 eV/Å. A learned potential proposes how the ions follow a strain or a field, and directions in which it slides are pinned. That can leave one cell's modulus a fifth too high. The moduli are Voigt's averages, an upper bound. Neighbours are counted within 1.32 times the cation's usual distance to its three nearest anions, and their means are over the cations. The mean bond length averages each kind of bond's median. The formation energy is from the elements' crystals and molecules, whose runs had their own cutoff and k-meshes, with no correction. The electrons' responses are plain r²SCAN's. The spectrum is of independent electrons on a finer mesh, with the empty bands raised by HSE06's shift. Tauc's line is fitted where α is 30,000 to 200,000 per cm, and no gap is given where it ends well below the cells' lowest transitions. The index is at 633 nm, from ε∞ in a finite field, with that spectrum's dispersion.", "check_against_measurements": {"summary": "Against measurements on dense films and bulk glasses of oxides and oxynitrides, this method's mean error, and its root-mean-square error in a change, were: density 1% low and 5% (45 cases); Young's modulus 18% low and 21% (29 cases); index 1% high and 3% (34 cases); dielectric constant κ 3% low and 37% (76 cases); Tauc gap 13% low and 23% (31 cases, and 1 with no value). Over amorphous materials of all sorts, they were 1% high and 2% for 50 bond lengths, and 1% high and 13% for 53 coordination numbers. No formation energy or thermal conductivity was compared.", "properties": {"density": {"bar": "met", "least_change_taken_as_resolved": "12%"}, "Young's modulus": {"bar": "missed, with an error in a change of 21% (23% among films), against a bar of 11% and 64% for predicting no change", "least_change_taken_as_resolved": "26%"}, "refractive index": {"bar": "missed, with an error in a change of 4.1% among films, against a bar of 3.5% and 19% for predicting no change", "least_change_taken_as_resolved": "7%"}, "dielectric constant κ": {"bar": "missed, with an error in a change of 37% (45% among films), against a bar of 15% and 90% for predicting no change", "least_change_taken_as_resolved": "57%"}, "Tauc gap": {"bar": "missed, with an error in a change of 23%, against a bar of 9% and 39% for predicting no change", "least_change_taken_as_resolved": "26%"}, "mean bond length": {"bar": "missed, with an error in a change of 2.7% among films, against a bar of 2% and 22% for predicting no change", "least_change_taken_as_resolved": "4%"}, "mean coordination number": {"bar": "missed, with an error in a change of 13% (15% among films), against a bar of 10% and 69% for predicting no change", "least_change_taken_as_resolved": "17%"}}}, "atoms_in_the_cell": {"Hf": 12, "Nb": 4, "O": 68, "Ti": 17}, "density_g_per_cm3": 6.177, "youngs_modulus_gpa": 161.614, "mean_coordination": 6.121, "mean_bond_length_angstrom": 2.027, "formation_energy_ev_per_atom": -3.404, "bulk_modulus_gpa": 133.779, "shear_modulus_gpa": 62.224, "failures": [], "structure_from_the_learned_potential": {"cubic_cell_side_angstrom": 10.613, "positions_angstrom": {"Hf": [[0.741, 10.415, 9.558], [9.938, 5.097, 6.115], [7.226, 10.483, 5.332], [1.066, 7.96, 1.637], [5.761, 7.033, 9.121], [0.181, 1.427, 5.941], [8.787, 9.656, 2.524], [3.944, 9.854, 8.667], [3.304, 4.562, 6.238], [9.227, 2.021, 0.361], [8.922, 2.224, 3.479], [5.881, 1.58, 2.152]], "Nb": [[10.452, 8.492, 5.223], [2.673, 2.368, 0.215], [2.385, 2.937, 3.51], [4.029, 5.623, 1.535]], "O": [[8.878, 1.408, 5.327], [8.337, 5.855, 2.445], [10.407, 3.177, 6.881], [1.736, 7.924, 4.891], [2.594, 0.465, 4.344], [10.078, 8.7, 9.351], [9.632, 3.487, 1.841], [4.172, 1.17, 7.715], [4.857, 8.653, 10.182], [0.681, 7.861, 7.037], [2.13, 3.87, 7.73], [0.222, 9.43, 3.343], [4.533, 8.025, 7.719], [0.988, 1.273, 7.912], [3.814, 3.267, 9.488], [8.713, 9.251, 4.554], [7.352, 2.087, 0.882], [0.926, 9.897, 0.845], [7.1, 8.391, 2.748], [9.435, 6.934, 5.559], [2.657, 9.079, 2.397], [5.213, 10.326, 1.999], [0.015, 10.08, 6.163], [3.144, 3.899, 1.533], [9.478, 3.415, 9.457], [2.236, 1.627, 2.018], [9.364, 4.18, 4.359], [6.097, 6.09, 4.397], [6.094, 8.81, 5.424], [0.515, 2.046, 4.054], [7.684, 10.542, 7.262], [6.908, 5.231, 9.225], [3.605, 6.655, 5.707], [1.22, 4.362, 3.192], [4.962, 7.321, 2.046], [5.658, 4.883, 2.186], [3.217, 9.743, 6.564], [2.886, 0.631, 9.925], [4.492, 2.617, 3.331], [2.552, 6.525, 2.294], [7.005, 3.076, 3.555], [0.731, 1.822, 10.345], [2.791, 2.643, 5.487], [4.208, 5.942, 10.319], [2.089, 9.039, 8.771], [0.288, 6.662, 3.207], [1.301, 6.958, 10.551], [9.207, 0.52, 9.575], [7.414, 8.354, 8.927], [8.171, 4.577, 7.1], [4.467, 5.088, 7.897], [3.474, 4.74, 4.071], [7.454, 0.58, 3.307], [5.398, 0.795, 5.253], [2.309, 6.476, 8.179], [9.592, 8.131, 1.417], [6.864, 7.098, 0.439], [1.343, 5.256, 5.617], [6.394, 2.853, 8.322], [10.35, 5.601, 8.056], [1.594, 4.022, 10.07], [7.619, 9.629, 0.613], [6.471, 6.495, 7.143], [5.346, 3.954, 5.852], [4.707, 1.915, 0.54], [5.9, 0.211, 9.309], [9.345, 6.315, 10.09], [9.605, 0.883, 2.039]], "Ti": [[7.629, 10.222, 8.989], [0.661, 2.999, 8.552], [3.747, 0.807, 5.826], [5.138, 1.954, 9.18], [9.877, 5.027, 2.821], [5.808, 8.883, 1.205], [1.97, 6.162, 4.093], [6.337, 4.475, 7.442], [8.468, 7.884, 10.562], [1.76, 10.478, 2.798], [0.471, 7.194, 8.941], [5.475, 7.26, 5.87], [2.516, 7.951, 6.813], [8.739, 4.992, 8.962], [2.897, 5.017, 9.13], [6.705, 6.628, 2.691], [5.57, 4.058, 3.976]]}}, "structure_relaxed_by_dft": {"cubic_cell_side_angstrom": 10.588, "positions_angstrom": {"Hf": [[0.731, 10.357, 9.504], [9.933, 5.015, 6.096], [7.214, 10.473, 5.29], [1.066, 7.997, 1.669], [5.745, 6.977, 9.104], [0.368, 1.302, 5.818], [8.752, 9.641, 2.508], [3.958, 9.808, 8.64], [3.314, 4.571, 6.226], [9.237, 2.004, 0.362], [8.937, 2.258, 3.466], [5.881, 1.594, 2.175]], "Nb": [[10.361, 8.405, 5.227], [2.655, 2.336, 0.222], [2.348, 3.049, 3.462], [3.994, 5.651, 1.564]], "O": [[8.991, 1.322, 5.227], [8.313, 5.88, 2.422], [10.461, 3.08, 6.754], [1.718, 7.959, 4.934], [2.169, 0.43, 4.644], [10.048, 8.661, 9.315], [9.635, 3.517, 1.788], [4.187, 1.163, 7.67], [4.827, 8.609, 10.149], [0.642, 7.764, 7.057], [2.167, 3.819, 7.691], [0.159, 9.398, 3.326], [4.544, 7.971, 7.709], [1.04, 1.217, 7.851], [3.802, 3.25, 9.483], [8.648, 9.194, 4.535], [7.362, 2.068, 0.895], [0.944, 9.877, 0.825], [7.063, 8.393, 2.72], [9.353, 6.866, 5.616], [2.637, 9.182, 2.505], [5.202, 10.322, 1.98], [10.525, 9.977, 6.197], [3.087, 3.919, 1.534], [9.465, 3.342, 9.388], [2.277, 1.628, 2.068], [9.343, 4.21, 4.301], [6.073, 6.09, 4.389], [6.114, 8.791, 5.457], [0.529, 2.199, 3.954], [7.61, 0.021, 7.226], [6.912, 5.198, 9.211], [3.579, 6.644, 5.703], [1.209, 4.504, 3.129], [4.941, 7.332, 2.013], [5.631, 4.896, 2.176], [3.275, 9.687, 6.558], [2.938, 0.626, 9.889], [4.482, 2.648, 3.312], [2.548, 6.607, 2.337], [7.0, 3.087, 3.553], [0.75, 1.777, 10.305], [2.812, 2.684, 5.403], [4.179, 5.918, 10.315], [2.092, 9.001, 8.706], [0.256, 6.747, 3.289], [1.293, 6.953, 10.563], [9.207, 0.5, 9.539], [7.382, 8.35, 8.879], [8.174, 4.503, 7.09], [4.485, 5.085, 7.898], [3.481, 4.792, 4.038], [7.44, 0.596, 3.283], [5.311, 0.735, 5.138], [2.304, 6.428, 8.174], [9.578, 8.116, 1.394], [6.851, 7.085, 0.413], [1.353, 5.237, 5.598], [6.363, 2.835, 8.34], [10.39, 5.453, 8.05], [1.569, 3.981, 10.03], [7.617, 9.609, 0.593], [6.488, 6.445, 7.127], [5.344, 3.938, 5.844], [4.708, 1.936, 0.562], [5.883, 0.188, 9.312], [9.341, 6.31, 10.003], [9.633, 0.887, 2.042]], "Ti": [[7.618, 10.205, 8.939], [0.664, 2.956, 8.46], [3.713, 0.795, 5.857], [5.127, 1.925, 9.217], [9.868, 5.06, 2.771], [5.79, 8.886, 1.181], [1.979, 6.219, 4.128], [6.322, 4.434, 7.428], [8.455, 7.88, 10.518], [1.656, 10.516, 2.887], [0.447, 7.107, 8.946], [5.465, 7.251, 5.897], [2.474, 7.932, 6.832], [8.732, 4.933, 8.933], [2.885, 4.968, 9.118], [6.682, 6.622, 2.686], [5.557, 4.064, 3.966]]}}, "run_times": ["melt and quench on the learned potential PET-MAD-S 1.6 (with VASP's single points, to correct its pressure), 6 runs (100 to 101 atoms): 6,224 to 7,401 s each on 4 vCPUs (AMD EPYC).", "r²SCAN+rVV10 relaxation in VASP, 6 runs (100 to 101 atoms): 482 to 2,370 s each on 16 vCPUs (AMD EPYC, Intel Xeon).", "r²SCAN response to a field in VASP, 4 runs (100 to 101 atoms): 1,368 to 3,143 s each on 16 vCPUs (AMD EPYC, Intel Xeon).", "r²SCAN+rVV10 force constants in VASP, 4 runs (100 to 101 atoms): 667 to 1,943 s each on 16 vCPUs (AMD EPYC, Intel Xeon).", "r²SCAN+rVV10 elastic constants in VASP, 6 runs (100 to 101 atoms): 1,203 to 2,489 s each on 16 vCPUs (AMD EPYC, Intel Xeon).", "HSE06 levels in VASP, 4 runs (100 to 101 atoms): 212 to 459 s each on 16 vCPUs (AMD EPYC, Intel Xeon).", "r²SCAN optical spectrum in VASP, 4 runs (100 to 101 atoms): 584 to 1,548 s each on 16 vCPUs (AMD EPYC, Intel Xeon)."]}